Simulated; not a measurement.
{"property": "capture of carriers at a defect's level", "host": "α-quartz SiO₂", "formula": "SiO2", "space_group": "P3_221", "defect": "F on a site of O", "symbol": "F_O", "level": "(0/-1)", "method": "Every value is calculated by DFT, and not measured, in our plane-wave PAW DFT code. Each is under its method's name: the screened hybrid HSE06; DD-r²SCAN, which is r²SCAN with a share of 1/ε∞ = 0.417 of unscreened exact exchange; the middle-range hybrid HISS; or plain r²SCAN, whose gap is too narrow. The cell has 144 sites, on r²SCAN's lattice, with one mean-value k-point and smooth cutoffs centred on 510 eV (HSE06 and HISS) and 570 eV (DD-r²SCAN and r²SCAN). Each charge's start came from a search of many sites, shapes and spins in r²SCAN and HSE06, on an earlier build. HSE06 relaxed those starts. To find two states that a downhill path joins, one charge's structure is then given the other charge and relaxed. Each method relaxed both states at those spins, and followed each along the line through the minima, with closed shells kept unpolarised. Lower electronic states were searched for at both minima's structures, and not at the other points. The points take a looser SCF tolerance than the default, which moved a test's energy by under 0.2 meV. Where the carrier leaves its orbital on the defect, the difference of the two curves is extended as a straight line. Levels have Kumagai and Oba's correction (Phys. Rev. B 89, 195205), and count from that method's own band edges. The ions beyond the cell are added, as a second vibration that a point charge displaces, to the relaxation energies, Huang–Rhys factors, light, barriers and cross-sections. Cross-sections follow Alkauskas, Yan and Van de Walle (Phys. Rev. B 90, 075202), on each method's anharmonic curves. All take HSE06's electron–phonon coupling with the bands within 26 meV of the edge, uncorrected for the cell's charge, and a point charge's Sommerfeld factor at HSE06's harmonic mean mass. That analysis is by our own code. There is no spin–orbit coupling, dispersion term, vibrational entropy or narrowing of the gap by vibrations.", "lab_check": {"result": "This kind missed most of the marks that were set before it was compared with measurements. Only its levels passed. The figures are HSE06's, mostly for Si, Ge and GaN, and no gate oxide or silicon nitride was checked.", "levels": "Passed in HSE06 and DD-r²SCAN, and missed in the other two. 55 of 57 were found, and missed by 0.13 eV on average (10% of the gap), and by up to 0.67. DD-r²SCAN's missed by 0.13, HISS's by 0.18 and r²SCAN's by 0.28. Differences within a host missed by 0.14 eV, which is 90% of their mean size, though those over 0.2 eV had the right sign in 93% of pairs. The only three in oxides (Ga₂O₃ and ZnO) were all about 0.4 eV too shallow (34 to 71% of their depth). HSE06's gaps of GaN and AlN are 8% too narrow, and the other hybrids' 5 to 16% too wide. Oxides' gaps may be further off.", "relaxation_energies": "Missed. 20 were too large by 0.17 eV on average (53% of the measured mean), as an offset and not a factor, and the other hybrids' were larger still. In GaN about 0.07 eV of that comes from how the measured ones are defined. Changes within a host were good to 28%, and those over 0.1 eV had the right sign in 96% of pairs. Ten phonon energies were 37% too low, largely as they leave out the ions beyond the cell.", "light": "Missed. All 16 energies were too low, by 0.45 eV on average (17%; DD-r²SCAN's missed by 12% and HISS's by 11%) and by up to 1.3 in ZnO, though changes over 0.2 eV within a host all had the right sign. Ten widths in GaN were within 11% on average, but their order was unreliable.", "cross_sections": "Missed badly. 30 of 44 got a value. The 16 that release under three times their relaxation energy were off by a median factor of 10, and by up to 10⁵. The other 14 were off by a median factor of about 6,000, and by up to 10¹⁰ or more, nearly all too low, as were all 7 at attractive centres.", "barriers": "Missed. The cross-sections' own had a value for only 11, which missed by 0.02 eV on average, or as much as their size. Of the 16 classical barriers on the curves, 8 were under 0.1 eV, and the rest were 0.12 to 2.3 eV. So a high barrier or a small cross-section here doesn't show that the real capture is slow."}, "known_error": "A random sample, of 69 levels of 25 defects, was repeated in HSE06 in a cell about twice as large, at one k-point. In gaps over 2 eV the levels moved by 0.3% of the gap on average, the relaxation energies by 1.5% of their mean and the barriers by 5% of theirs. In narrower gaps those were 1.3%, 7% and 27%, the last mostly in a few cases. Cross-sections typically moved under twofold, but at worst by over 10⁵ (in Ge). By the later, fuller set of those repeats, about one in nine distances between the minima, and one in seven Huang–Rhys factors, moved by 10% or more. Searching 26 crossings in all coordinates changed their barriers by about 20% of their mean, and lowered 5 by over 0.1 eV. In a small cell, VASP's HSE06 repeated 172 sums of the two relaxation energies to 0.3% of their mean in the wider gaps, and to 0.5% in the narrower. In one more it ended in another electronic state, and was 55% higher. A barrier that rests on an extended curve is rough. Searching 61 defects again, with three times the random moves, found a lower state at 7 of their 183 stable charges (4%).", "definitions": "Q is the mass-weighted distance along the straight line from the higher charge's minimum (x = 0) to the lower's (x = 1). A charge's relaxation energy is its energy at the other's structure above its own minimum. Its phonon energy is from the cell's curvature along Q about that minimum, and its Huang–Rhys factor counts the phonons in its relaxation. A barrier on the curves is the least classical energy at which the two states meet, with the carrier at its band's edge. Tunnelling or a crossing off the line can make a real activation energy far lower, and a repulsive centre's field adds to it. Marcus's is (released − λ)²/4λ, for the mean relaxation energy λ, where the two are within twofold. A capture is inverted if it releases more than the final charge's relaxation energy. Light's energies are vertical ones, between the level and that band's edge. They're given where they lie in the gap and both charges keep the carrier on the defect, and don't show that it glows. A width is at half height, for a Gaussian. It takes one vibration along the line for all those in the cell, and so is narrower than they would give wherever soft and stiff ones both take part. A cross-section is for direct capture by many phonons alone, into one final structure, and is the coefficient over √(3kT/m), with the density-of-states mass. It leaves out capture through excited or hydrogen-like states, other vibrations, Auger capture and light, so a real one can be far larger. The carrier is taken to be in its band, though many oxides trap holes by themselves. A host's atom between the sites, with an empty site beside it, has sometimes just swung aside by about 1 Å, with its bonds whole. A small v is a vacancy.", "notes_with_values_in_HSE06_unless_they_name_another_method": ["Some of these results are doubtful; see the notes after them."], "band_gap_eV": {"HSE06": 7.82, "DD-r²SCAN": 10.58, "HISS": 8.97, "r²SCAN": 6.61}, "level_above_valence_band_eV": {"HSE06": 4.65, "DD-r²SCAN": 6.62, "HISS": 5.45, "r²SCAN": 3.84}, "distance_between_the_minima_u½Å": {"HSE06": 8.09, "DD-r²SCAN": 8.52, "HISS": 8.47, "r²SCAN": 7.99}, "longest_move_of_an_atom_Å": {"HSE06": 0.89, "DD-r²SCAN": 0.92, "HISS": 0.94, "r²SCAN": 0.86}, "part_of_each_relaxation_energy_from_ions_beyond_the_cell_eV": 0.33, "states": [{"charge": 0, "net_spin_μB": 1, "structure_in_HSE06": "One F lies 0.94 Å from a 2-fold site of O, with 1 Si at 1.59 Å.", "relaxation_energy_eV": {"HSE06": 2.75, "DD-r²SCAN": 3.15, "HISS": 3.04, "r²SCAN": 2.6}, "phonon_energy_meV": {"HSE06": 23, "DD-r²SCAN": 24, "HISS": 24, "r²SCAN": 23}, "Huang_Rhys_factor": {"HSE06": 110.0, "DD-r²SCAN": 120.0, "HISS": 120.0, "r²SCAN": 100.0}}, {"charge": -1, "net_spin_μB": 0, "structure_in_HSE06": "One F lies between the sites, with 1 Si at 1.69 Å. A 2-fold site of O is empty, 1.57 Å from the F. Of the host's other atoms, these have drawn together: Si–Si from 3.06 to 2.42 Å.", "relaxation_energy_eV": {"HSE06": 3.04, "DD-r²SCAN": 3.18, "HISS": 3.25, "r²SCAN": 2.94}, "phonon_energy_meV": {"HSE06": 35, "DD-r²SCAN": 34, "HISS": 35, "r²SCAN": 35}, "Huang_Rhys_factor": {"HSE06": 81.0, "DD-r²SCAN": 85.0, "HISS": 86.0, "r²SCAN": 78.0}}], "electron_capture": {"reaction": "F_O(0) + e⁻ → F_O(-1)", "centre": "neutral", "energy_released_eV": {"HSE06": 3.17, "DD-r²SCAN": 3.96, "HISS": 3.52, "r²SCAN": 2.76}, "barrier_on_the_curves_eV": {"HSE06": 0.01, "HISS": 0.03, "r²SCAN": 0.01}, "Marcus's_barrier_eV": {"HSE06": 0.01, "DD-r²SCAN": 0.05, "HISS": 0.01, "r²SCAN": 0.0}, "emitted_light_eV": {"HSE06": 0.13, "DD-r²SCAN": 0.78, "HISS": 0.27}, "its_width_at_0_K_eV": {"DD-r²SCAN": 0.52}, "absorbed_light_that_frees_the_carrier_eV": {"HSE06": 5.92, "DD-r²SCAN": 7.11, "HISS": 6.56, "r²SCAN": 5.36}, "doubts_on_the_cross_section": "A value over 8.7e-14 cm² passes what s-wave scattering allows at 300 K, so it only shows that the capture is very fast.", "direct_multiphonon_cross_section_at_300_K_cm²": {"HSE06": 4.6e-13, "DD-r²SCAN": 7.7e-15, "HISS": 3e-13, "r²SCAN": 5.2e-13}, "its_range_among_the_hybrids_in_decades": 1.8, "in_HSE06": {"coupling_eV_per_u½Å": 0.072, "coupling_taken_at": "F_O(-1)", "Sommerfeld_factor_at_300_K": 1.0, "coefficient_at_300_K_cm³_per_s": 7.7e-06, "cross_section_cm²": {"150 K": 6.5e-13, "450 K": 3.7e-13}, "its_activation_energy_near_300_K_eV": -0.01}}, "hole_capture": {"reaction": "F_O(-1) + h⁺ → F_O(0)", "centre": "attractive", "energy_released_eV": {"HSE06": 4.65, "DD-r²SCAN": 6.62, "HISS": 5.45, "r²SCAN": 3.84}, "barrier_rests_on_an_extended_curve_in": "HISS", "barrier_on_the_curves_eV": {"DD-r²SCAN": "not found, as too few points count"}, "Marcus's_barrier_eV": {"HSE06": 0.27, "DD-r²SCAN": 0.95, "HISS": 0.42, "r²SCAN": 0.1}, "emitted_light_eV": {"HSE06": 1.9, "DD-r²SCAN": 3.48, "HISS": 2.41, "r²SCAN": 1.24}, "its_width_at_0_K_eV": {"HSE06": 0.64, "DD-r²SCAN": 0.68, "HISS": 0.67, "r²SCAN": 0.61}, "absorbed_light_that_frees_the_carrier_eV": {"HSE06": 7.69, "DD-r²SCAN": 9.8, "HISS": 8.71}, "doubts_on_the_cross_section": "An attractive centre often captures much faster through its hydrogen-like states.", "direct_multiphonon_cross_section_at_300_K_cm²": {"HSE06": 4.5e-19, "HISS": 1.4e-21, "r²SCAN": 4.1e-16}, "its_range_among_the_hybrids_in_decades": 2.5, "in_HSE06": {"coupling_eV_per_u½Å": 0.0069, "coupling_taken_at": "F_O(0)", "Sommerfeld_factor_at_300_K": 63.0, "coefficient_at_300_K_cm³_per_s": 2.6e-12, "cross_section_cm²": {"150 K": 2.9e-19, "450 K": 1.1e-18}, "its_activation_energy_near_300_K_eV": 0.04}}, "agreement_between_methods": {"the_level_lies": {"in the gap's upper half": "HSE06, DD-r²SCAN, HISS and r²SCAN"}, "the_lower_barrier_on_the_curves_is": {"the electron's": "HSE06, HISS and r²SCAN"}, "the_electron's_capture_is": {"inverted": "HSE06, DD-r²SCAN and HISS", "not inverted": "r²SCAN"}, "the_hole's_capture_is": {"inverted": "HSE06, DD-r²SCAN, HISS and r²SCAN"}, "range_of_λ_among_the_hybrids_as_percent_of_its_mean": 9}, "atoms_in_HSE06": {"orbital_that_takes_the_carrier": "By Löwdin's projections at x = 0.5 and one k-point, which can make like atoms differ, it has 53% on Si2 (mostly p), 12% on Si1 (mostly p), 7% on F1 (mostly p) and 6% on O5 (mostly p), and 1% on the half of the atoms that is furthest from the defect.", "bonds_and_near_distances_that_change_most_Å_from_0_to_-1": ["Si1–Si2 3.427 → 2.419", "O3–Si1 1.602 → 1.737", "Si1–F1 1.591 → 1.695", "Si1–O1 1.600 → 1.690", "Si1–O2 1.599 → 1.670", "Si3–O3 1.626 → 1.584"], "columns": "atom | place at x = 0, in Å from the defect's middle | move to x = 1, in Å | moments at x = 0 and 1, in μB | Bader charges likewise", "nearest_atoms": ["F1 | 0.00 0.00 0.00 | 0.22 0.76 0.42 | 0.08 0.00 | -0.89 -0.90", "Si1 | -1.33 0.15 -0.86 | 0.34 -0.28 0.49 | 0.03 0.00 | 3.35 3.02", "O1 | -0.75 0.76 -2.22 | 0.28 -0.28 0.36 | 0.00 0.00 | -1.67 -1.67", "Si2 | -0.03 -2.19 1.28 | -0.03 0.25 -0.34 | 0.59 0.00 | 2.58 2.08", "O2 | -2.30 1.12 -0.02 | 0.11 -0.27 0.28 | 0.00 0.00 | -1.67 -1.67", "O3 | -2.10 -1.21 -1.22 | -0.01 -0.02 0.09 | 0.01 0.00 | -1.68 -1.67", "O4 | 0.11 -3.26 0.06 | 0.01 0.03 -0.11 | 0.06 0.00 | -1.68 -1.68", "O5 | -0.91 -2.83 2.49 | -0.07 0.32 -0.31 | 0.10 0.00 | -1.68 -1.68", "Si3 | -2.30 -2.29 -2.41 | 0.00 0.05 0.08 | 0.00 0.00 | 3.35 3.34"]}, "curves_in_HSE06": {"columns": "x | Q in u½Å | the cell's energy in eV above its own minimum, of F_O(0) | of F_O(-1). Brackets mark a point that the curve leaves out, as one charge's electrons are changing their state there or before it, and a dash one that wasn't obtained.", "points": ["-0.68 | -5.52 | 2.590 | 5.947", "-0.51 | -4.11 | 1.403 | 4.694", "-0.34 | -2.78 | 0.618 | 3.802", "-0.20 | -1.58 | 0.186 | 3.218", "0.00 | 0.00 | 0.000 | 2.712", "0.12 | 1.01 | 0.062 | 2.460", "0.25 | 2.02 | 0.218 | 2.187", "0.38 | 3.03 | 0.428 | 1.841", "0.50 | 4.04 | 0.667 | 1.409", "0.62 | 5.05 | 0.944 | 0.928", "0.75 | 6.07 | 1.295 | 0.473", "0.88 | 7.08 | 1.771 | 0.133", "1.00 | 8.09 | 2.417 | 0.000", "1.13 | 9.15 | 3.313 | 0.182", "1.24 | 9.99 | 4.184 | 0.625", "1.34 | 10.86 | (5.241) | 1.428", "1.45 | 11.72 | – | 2.633"]}, "host_crystal": {"primitive_cell_Å": ["4.9192 0.0000 0.0000", "-2.4596 4.2602 0.0000", "0.0000 0.0000 5.4160"], "supercell_matrix": [[-2, 1, 0], [-2, -3, 0], [2, 1, 2]], "nearest_image_Å": 13, "means_over_directions_in_r²SCAN": {"optical_permittivity": 2.4, "static_permittivity": 4.5, "mean_longitudinal_optical_phonon_meV": 124}, "masses_of_one_band_and_valley_in_HSE06": {"electron": {"density_of_states": 0.49, "harmonic_mean": 0.49}, "hole": {"density_of_states": 4.2, "harmonic_mean": 3.0}}}, "notes_on_the_results": {"notes_with_values_in_HSE06_unless_they_name_another_method": ["This F_O(0) lies 0.26 eV above the lowest that was found at that charge, and so is metastable. The level between the two charges' lowest states is at 4.91 eV from the valence band's edge.", "F_O(0) is never the lowest charge (a negative U), by at least 0.28 eV: +1 and -1 are equal at 5.20 eV from the valence band's edge.", "In F_O(-1), F has left its site.", "In HSE06, DD-r²SCAN, HISS and r²SCAN an atom moves by over 0.6 Å, so one straight vibration describes the change only roughly.", "A level that involves a strongly relaxed state can depend on the cell. "]}, "run_times": ["HSE06 relaxation and search for lower electronic states in our DFT code, 4 runs (144 atoms): 15 to 27 s each on one H200.", "HSE06 in our DFT code: both charges' relaxations, the points of both curves, and the searches for lower electronic states (144 atoms): 136 s on one H200.", "HSE06 relaxation of the perfect supercell, and band edges in the primitive cell, in our DFT code (144 atoms): 15 s on one H200.", "HSE06 electron–phonon couplings with the band edges in our DFT code (144 atoms): 95 s on one H200.", "DD-r²SCAN in our DFT code: both charges' relaxations, the points of both curves, and the searches for lower electronic states (144 atoms): 259 s on one H200.", "DD-r²SCAN relaxation of the perfect supercell, and band edges in the primitive cell, in our DFT code (144 atoms): 16 s on one H200.", "HISS in our DFT code: both charges' relaxations, the points of both curves, and the searches for lower electronic states (144 atoms): 222 s on one H200.", "HISS relaxation of the perfect supercell, and band edges in the primitive cell, in our DFT code (144 atoms): 24 s on one H200.", "r²SCAN in our DFT code: both charges' relaxations, the points of both curves, and the searches for lower electronic states (144 atoms): 339 s on 32 vCPUs (AMD EPYC).", "r²SCAN relaxation of the perfect supercell, and band edges in the primitive cell, in our DFT code (144 atoms): 10 s on 32 vCPUs (AMD EPYC)."]}